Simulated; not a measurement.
{"formula": "Pd2In3", "space_group": "P-3m1", "property": "phonon spectrum", "method": {"name": "harmonic phonons by finite displacements in r²SCAN", "program": "The DFT code for the forces and phonopy 4.13 for the interpolation, with our own scripts for the force constants and sums", "known_error": "In our tests on crystals that r²SCAN makes metals without moments, the entropy at 298 K was typically 2% from the measured one and at worst 13% too low (13 crystals), the highest optical frequency at Γ, without any longitudinal shift, typically 4% and at worst 14% (14), and the zone's boundary wasn't tested."}, "notes": ["The force constants are from frozen waves at 4 distinct wavevectors, on a superlattice that is at least 9 Å across.", "The electrons are smeared by 0.15 eV, which weakens any anomaly that comes from the Fermi surface.", "On a superlattice under 10 Å across the displacements may be off by 5% or more, since it has few of the long waves on which they rest.", "The sums over the modes are given whether or not the crystal survives to each temperature, and leave out anharmonicity, thermal expansion and the electrons' part.", "The k-points can move a metal's low modes far: in our tests a denser mesh raised one by half in one metal, and made a large imaginary one real in another.", "An instability that the Fermi surface causes between the calculated wavevectors could be missed, as could a weak one to a uniform strain.", "The Debye temperature is that of a Debye spectrum with the same mean frequency, and can lie far from the usual one, which rests on the sound waves.", "The dispersion's lines are in the reciprocal axes of the conventional cell, and run from Γ up to the wave that doubles the primitive cell. A point with * is interpolated, which is least sure for the lowest branches, and can make a real mode imaginary. On a superlattice under 10 Å across, a low mode with * can be off by half or more, as one was in our test of HfVGe."], "values": {"has_imaginary_modes": false, "highest_frequency_cm-1": 192, "optical_frequencies_at_gamma_cm-1": [90, 93, 93, 98, 98, 105, 137, 137, 168, 168, 176, 180], "frequencies_at_zone_boundary_cm-1": {"A": [47, 47, 65, 65, 82, 123, 125, 125, 127, 127, 131, 149, 156, 169, 169], "L": [59, 62, 75, 86, 94, 97, 103, 108, 125, 127, 138, 153, 159, 178, 180], "M": [62, 64, 70, 74, 88, 90, 107, 108, 115, 122, 130, 151, 181, 182, 192]}, "dispersion_cm-1": {"(ζ, 0, 0)": {"ζ = 0": [0, 0, 0, 90, 93, 93, 98, 98, 105, 137, 137, 168, 168, 176, 180], "ζ = 1/8*": [19, 23, 40, 83, 93, 96, 97, 101, 104, 133, 133, 169, 171, 177, 182], "ζ = 1/4*": [36, 44, 71, 80, 89, 96, 100, 100, 108, 125, 126, 167, 177, 179, 186], "ζ = 3/8*": [52, 59, 69, 81, 89, 92, 104, 109, 115, 118, 122, 159, 180, 181, 190], "ζ = 1/2": [62, 64, 70, 74, 88, 90, 107, 108, 115, 122, 130, 151, 181, 182, 192]}, "(ζ, ζ, 0)": {"ζ = 0": [0, 0, 0, 90, 93, 93, 98, 98, 105, 137, 137, 168, 168, 176, 180], "ζ = 1/6*": [42, 49, 74, 81, 89, 94, 99, 104, 109, 121, 125, 168, 172, 182, 187], "ζ = 1/4*": [55, 65, 73, 85, 87, 87, 103, 104, 115, 121, 131, 163, 168, 187, 190], "ζ = 1/3*": [56, 75, 77, 77, 87, 87, 103, 103, 112, 123, 145, 160, 160, 190, 190], "ζ = 1/2": [62, 64, 70, 74, 88, 90, 107, 108, 115, 122, 130, 151, 181, 182, 192]}, "(0, 0, ζ)": {"ζ = 0": [0, 0, 0, 90, 93, 93, 98, 98, 105, 137, 137, 168, 168, 176, 180], "ζ = 1/8*": [15, 15, 33, 86, 86, 91, 104, 104, 109, 136, 136, 169, 169, 174, 177], "ζ = 1/4*": [29, 29, 62, 78, 78, 96, 112, 112, 118, 134, 134, 167, 169, 169, 171], "ζ = 3/8*": [41, 41, 70, 70, 78, 110, 120, 120, 128, 131, 131, 156, 162, 169, 169], "ζ = 1/2": [47, 47, 65, 65, 82, 123, 125, 125, 127, 127, 131, 149, 156, 169, 169]}}, "density_of_states": {"bin_width_cm-1": 10, "percent_of_modes": [0, 0, 0, 1, 2, 6, 5, 7, 7, 9, 12, 8, 9, 6, 1, 6, 5, 8, 7, 1]}, "mean_frequency_cm-1": 115, "mean_frequency_by_element_cm-1": {"Pd": 116, "In": 114}, "debye_temperature_of_the_mean_frequency_K": 220, "widest_gap_cm-1": 0, "zero_point_energy_meV_per_atom": 21.4, "vibrational_free_energy_meV_per_atom": {"50 K": 20, "100 K": 14, "200 K": -12, "298 K": -50, "600 K": -211, "1000 K": -484}, "vibrational_entropy_J_per_K_mol_atoms": {"50 K": 6.1, "100 K": 17.2, "200 K": 32.3, "298 K": 41.9, "600 K": 59.1, "1000 K": 71.7}, "isochoric_heat_capacity_J_per_K_mol_atoms": {"50 K": 11.5, "100 K": 19.7, "200 K": 23.4, "298 K": 24.2, "600 K": 24.8, "1000 K": 24.9}, "isochoric_specific_heat_at_298_K_J_per_g_K": 0.217, "mean_on_site_force_constant_N_per_m": {"Pd": 94, "In": 101}, "rms_displacement_along_one_axis_at_298_K_Å": {"Pd": 0.091, "In": 0.094}, "rms_displacement_along_one_axis_at_0_K_Å": {"Pd": 0.04, "In": 0.039}, "rms_displacement_by_axis_at_298_K_Å": {"Pd": {"c": 0.085, "perpendicular to c": 0.094}, "In": {"c": 0.092, "perpendicular to c": 0.095}}}, "structure": {"cell": {"a": 4.562, "c": 5.537}, "sites": [["Pd", "2d", "1/3", "2/3", 0.1493], ["In", "1a", 0, 0, 0], ["In", "2d", "1/3", "2/3", 0.6445]], "relaxed_in": "r²SCAN", "starting_structure": "a calculated one from the Materials Project"}, "ground_state": {"method": "r²SCAN", "program": "dft", "energy_above_hull_meV_per_atom": 0, "magnetic_order": "none"}, "notes_on_the_results": {"notes": ["The zone's boundary is listed only where a wave doubles the cell. The softest mode there has 55% of its kinetic energy on Pd and 45% on In, and moves the atoms mostly perpendicular to c.", "The spectrum has no gap wider than 6 cm⁻¹."]}, "run_times": {"this_property": ["r²SCAN single point (5 atoms, 1,152 k-points): 14 s on 4 vCPUs (AMD EPYC).", "r²SCAN single point, 21 runs: from 12 s (5 atoms, 1,152 k-points) to 54 s (10 atoms, 576 k-points) on 16 vCPUs, summing to 11 min.", "phonopy, phonon spectrum and thermal properties from given force constants (5 atoms): 1 s on 4 vCPUs (Intel Xeon).", "phonopy, phonon density of states from given force constants (5 atoms): 1 s on 4 vCPUs (Intel Xeon).", "phonopy, phonon dispersion from given force constants (5 atoms): 1 s on 4 vCPUs (Intel Xeon).", "Together these used 2.9 vCPU-hours."]}}